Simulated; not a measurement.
{"formula": "Ca2Ga2Al5", "space_group": "P4/mmm", "property": "electric field gradients and quadrupole couplings", "method": {"name": "r²SCAN", "program": "dft", "known_error": "In our tests on 74 crystals, 83 quadrupole couplings of various elements lay typically 10% from the measured ones, and within 25% four times in five, though small ones can be far off."}, "notes": ["The gradients are for atoms at rest. Vzz is the tensor's principal value of largest size. A coupling is the size of eQVzz/h, for the isotope's tabulated quadrupole moment Q (Stone, IAEA, INDC(NDS)-0833, 2021). A site's number counts its element's sites in the structure's order."], "caution": "Some of these results are doubtful; see the notes after them.", "values": {"sites": {"Ca1": {"Vzz_1e21_V_per_m2": -0.55, "asymmetry": 0.0, "isotope": "43Ca", "quadrupole_coupling_size_MHz": 0.539, "highest_NQR_line_MHz": 0.116}, "Ca2": {"Vzz_1e21_V_per_m2": 0.92, "asymmetry": 0.0, "isotope": "43Ca", "quadrupole_coupling_size_MHz": 0.91, "highest_NQR_line_MHz": 0.195}, "Ga": {"Vzz_1e21_V_per_m2": -1.57, "asymmetry": 0.0, "isotope": "69Ga", "quadrupole_coupling_size_MHz": 6.49, "highest_NQR_line_MHz": 3.24}, "Al1": {"Vzz_1e21_V_per_m2": 1.41, "asymmetry": 0.0, "Vzz_axis": "along c", "isotope": "27Al", "quadrupole_coupling_size_MHz": 4.98, "highest_NQR_line_MHz": 1.49}, "Al2": {"Vzz_1e21_V_per_m2": -1.12, "asymmetry": 0.56, "Vzz_axis": "along c", "isotope": "27Al", "quadrupole_coupling_size_MHz": 3.99, "highest_NQR_line_MHz": 1.13}}}, "structure": {"cell": {"a": 4.172, "c": 10.199}, "sites": [["Ca", "1a", 0, 0, 0], ["Ca", "1b", 0, 0, 0.5], ["Ga", "2h", 0.5, 0.5, 0.3801], ["Al", "1c", 0.5, 0.5, 0], ["Al", "4i", 0, 0.5, 0.2223]], "relaxed_in": "r²SCAN", "starting_structure": "a calculated one from the Alexandria database"}, "ground_state": {"method": "r²SCAN", "program": "dft", "energy_above_hull_meV_per_atom": 86, "magnetic_order": "none"}, "notes_on_the_results": {"notes": ["By Löwdin's projections, Al1's p orbital along the axis of Vzz holds 0.57 electrons, and the two across it 0.69 each on average; Al2's p orbital along the axis of Vzz holds 0.77 electrons, and the two across it 0.67 each on average. These counts move charge from anions to cations, so they compare only between sites with like neighbours, and to about 0.03 electron. In our tests an imbalance of under 0.2 electron followed the gradient poorly.", "At Ca1, Ca2 and Ga, a coarser mesh of k-points may change the gradient by up to a quarter, or by 0.04 × 10²¹ V/m² where it is small."]}, "run_times": {"this_property": ["r²SCAN single point with electric field gradients (9 atoms, 2,250 k-points): 13 s on 16 vCPUs (Intel Xeon).", "r²SCAN single point with electric field gradients (9 atoms, 1,024 k-points): 14 s on 4 vCPUs (AMD EPYC).", "r²SCAN single point (9 atoms, 486 k-points): 10 s on 4 vCPUs (AMD EPYC).", "Together these used 5.1 vCPU-minutes."]}}